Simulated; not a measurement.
{"series": "Cu in conducting carbides, on a non-metal's site", "what_changes": "the host", "about": "These values are gathered from the members' own records, and the series may have further members that aren't given here. A pair of members is compared in the methods that have both. The methods disagree on it if two put it in opposite orders, each by more than any stated margin, and it's otherwise too close to tell if one is within that margin. Signs are counted likewise. A percentage is null where the mean size is within the margin. Agreement between methods doesn't show that they're right.", "quantities": [{"quantity": "the solution energy from the guest's element, with the replaced atom going to its own pure element, in eV", "methods_and_checks": [{"for": ["TiC (C site)", "Ti₂AlC (C site)", "Ti₃SiC₂ (C site)", "Ti₃SiC₂ (Si site)", "V₂AlC (C site)", "ZrC (C site)", "NbC (C site)", "Mo₂C (C site)", "hexagonal MoC (C site)", "HfC (C site)", "TaC (C site)", "Ta₂AlC (C site)", "Ta₂C (C site)", "WC (C site)", "W₂C (C site)"], "about": "Calculated in the DFT code at 0 K, at r²SCAN's structures, which began from a learned potential's search. The other methods are single points. These solution energies haven't been checked against measurements."}, {"for": ["VC (C site)"], "about": "The other methods are single points. These solution energies haven't been checked against measurements."}], "members": [{"member": "TiC (C site)", "r²SCAN": 3.47, "PBEsol": 3.27, "RPBE": 3.15, "optB86b-vdW": 3.27}, {"member": "Ti₂AlC (C site)", "r²SCAN": 5.95, "PBEsol": 5.68, "RPBE": 5.53, "optB86b-vdW": 5.6}, {"member": "Ti₃SiC₂ (C site)", "r²SCAN": 5.0, "PBEsol": 4.79, "RPBE": 4.63, "optB86b-vdW": 4.73}, {"member": "Ti₃SiC₂ (Si site)", "r²SCAN": 1.13, "PBEsol": 1.49, "RPBE": 1.1, "optB86b-vdW": 1.29}, {"member": "VC (C site)"}, {"member": "V₂AlC (C site)", "r²SCAN": 5.98, "PBEsol": 5.91, "RPBE": 5.68, "optB86b-vdW": 5.76}, {"member": "ZrC (C site)", "r²SCAN": 3.08, "PBEsol": 2.84, "RPBE": 2.82, "optB86b-vdW": 2.89}, {"member": "NbC (C site)", "note": "Its own record lists a doubt.", "r²SCAN": 2.6, "PBEsol": 2.41, "RPBE": 2.47, "optB86b-vdW": 2.46}, {"member": "Mo₂C (C site)", "r²SCAN": 4.53, "PBEsol": 4.7, "RPBE": 4.56, "optB86b-vdW": 4.57}, {"member": "hexagonal MoC (C site)", "r²SCAN": 5.65, "PBEsol": 5.54, "RPBE": 5.45, "optB86b-vdW": 5.46}, {"member": "HfC (C site)", "r²SCAN": 3.63, "PBEsol": 3.33, "RPBE": 3.31, "optB86b-vdW": 3.37}, {"member": "TaC (C site)", "r²SCAN": 3.39, "PBEsol": 3.12, "RPBE": 3.25, "optB86b-vdW": 3.17}, {"member": "Ta₂AlC (C site)", "r²SCAN": 5.13, "PBEsol": 5.07, "RPBE": 4.98, "optB86b-vdW": 5.0}, {"member": "Ta₂C (C site)", "r²SCAN": 5.99, "PBEsol": 5.87, "RPBE": 5.84, "optB86b-vdW": 5.79}, {"member": "WC (C site)", "r²SCAN": 6.56, "PBEsol": 6.39, "RPBE": 6.33, "optB86b-vdW": 6.33}, {"member": "W₂C (C site)", "r²SCAN": 3.56, "PBEsol": 3.62, "RPBE": 3.65, "optB86b-vdW": 3.46}]}, {"quantity": "the migration barrier of the guest and a vacancy as a pair, along the easiest direction, in eV", "methods_and_checks": [{"for": ["TiC (C site)", "Ti₃SiC₂ (Si site)", "ZrC (C site)", "NbC (C site)", "hexagonal MoC (C site)", "HfC (C site)", "TaC (C site)", "WC (C site)"], "about": "Calculated in the DFT code at 0 K, at r²SCAN's structures, which began from a learned potential's search. The other methods are single points. In compounds, activation energies were on average 51% off the measured ones, and 9 of 10 were too high. That misses our mark for the values."}, {"for": ["VC (C site)"], "about": "The other methods are single points. In compounds, activation energies were on average 51% off the measured ones, and 9 of 10 were too high. That misses our mark for the values."}], "members": [{"member": "TiC (C site)", "r²SCAN": 2.72, "PBEsol": 2.64, "RPBE": 2.48, "optB86b-vdW": 2.71}, {"member": "Ti₃SiC₂ (Si site)", "r²SCAN": 0.74, "PBEsol": 0.87, "RPBE": 0.77, "optB86b-vdW": 0.81}, {"member": "VC (C site)"}, {"member": "ZrC (C site)", "r²SCAN": 3.04, "PBEsol": 2.93, "RPBE": 2.81, "optB86b-vdW": 3.05}, {"member": "NbC (C site)", "note": "Its own record lists a doubt.", "r²SCAN": 2.63, "PBEsol": 2.7, "RPBE": 2.48, "optB86b-vdW": 2.69}, {"member": "hexagonal MoC (C site)", "r²SCAN": 1.99, "PBEsol": 1.84, "RPBE": 1.74, "optB86b-vdW": 1.87}, {"member": "HfC (C site)", "r²SCAN": 3.51, "PBEsol": 3.34, "RPBE": 3.22, "optB86b-vdW": 3.45}, {"member": "TaC (C site)", "r²SCAN": 2.81, "PBEsol": 2.88, "RPBE": 2.65, "optB86b-vdW": 2.85}, {"member": "WC (C site)", "r²SCAN": 2.83, "PBEsol": 2.52, "RPBE": 2.5, "optB86b-vdW": 2.56}]}, {"quantity": "the activation energy at a fixed concentration of vacancies, in eV", "methods_and_checks": [{"for": ["TiC (C site)", "Ti₃SiC₂ (Si site)", "ZrC (C site)", "NbC (C site)", "hexagonal MoC (C site)", "HfC (C site)", "TaC (C site)", "WC (C site)"], "about": "Calculated in the DFT code at 0 K, at r²SCAN's structures, which began from a learned potential's search. The other methods are single points. In compounds, activation energies were on average 51% off the measured ones, and 9 of 10 were too high. That misses our mark for the values."}, {"for": ["VC (C site)"], "about": "The other methods are single points. In compounds, activation energies were on average 51% off the measured ones, and 9 of 10 were too high. That misses our mark for the values."}], "members": [{"member": "TiC (C site)", "r²SCAN": 2.61, "PBEsol": 2.55, "RPBE": 2.38, "optB86b-vdW": 2.62}, {"member": "Ti₃SiC₂ (Si site)", "r²SCAN": 0.76, "PBEsol": 0.86, "RPBE": 0.78, "optB86b-vdW": 0.83}, {"member": "VC (C site)"}, {"member": "ZrC (C site)", "r²SCAN": 2.92, "PBEsol": 2.82, "RPBE": 2.69, "optB86b-vdW": 2.94}, {"member": "NbC (C site)", "note": "Its own record lists a doubt.", "r²SCAN": 2.69, "PBEsol": 2.75, "RPBE": 2.52, "optB86b-vdW": 2.74}, {"member": "hexagonal MoC (C site)", "r²SCAN": 1.69, "PBEsol": 1.53, "RPBE": 1.43, "optB86b-vdW": 1.56}, {"member": "HfC (C site)", "r²SCAN": 3.37, "PBEsol": 3.19, "RPBE": 3.08, "optB86b-vdW": 3.31}, {"member": "TaC (C site)", "r²SCAN": 2.74, "PBEsol": 2.82, "RPBE": 2.57, "optB86b-vdW": 2.79}, {"member": "WC (C site)", "r²SCAN": 2.54, "PBEsol": 2.17, "RPBE": 2.17, "optB86b-vdW": 2.22}]}, {"quantity": "the binding energy of the lowest pair of the guest and a vacancy, positive where they attract, in eV", "methods_and_checks": [{"for": ["TiC (C site)", "Ti₃SiC₂ (Si site)", "ZrC (C site)", "NbC (C site)", "hexagonal MoC (C site)", "HfC (C site)", "TaC (C site)", "WC (C site)"], "about": "Calculated in the DFT code at 0 K, at r²SCAN's structures, which began from a learned potential's search. The other methods are single points. In compounds, activation energies were on average 51% off the measured ones, and 9 of 10 were too high. That misses our mark for the values."}, {"for": ["VC (C site)"], "about": "The other methods are single points. In compounds, activation energies were on average 51% off the measured ones, and 9 of 10 were too high. That misses our mark for the values."}], "members": [{"member": "TiC (C site)", "r²SCAN": 0.1, "PBEsol": 0.09, "RPBE": 0.1, "optB86b-vdW": 0.09}, {"member": "Ti₃SiC₂ (Si site)", "r²SCAN": -0.02, "PBEsol": 0.01, "RPBE": -0.01, "optB86b-vdW": -0.02}, {"member": "VC (C site)"}, {"member": "ZrC (C site)", "r²SCAN": 0.12, "PBEsol": 0.11, "RPBE": 0.12, "optB86b-vdW": 0.11}, {"member": "NbC (C site)", "note": "Its own record lists a doubt.", "r²SCAN": -0.05, "PBEsol": -0.05, "RPBE": -0.04, "optB86b-vdW": -0.05}, {"member": "hexagonal MoC (C site)", "r²SCAN": 0.3, "PBEsol": 0.31, "RPBE": 0.31, "optB86b-vdW": 0.31}, {"member": "HfC (C site)", "r²SCAN": 0.14, "PBEsol": 0.14, "RPBE": 0.15, "optB86b-vdW": 0.14}, {"member": "TaC (C site)", "r²SCAN": 0.07, "PBEsol": 0.06, "RPBE": 0.08, "optB86b-vdW": 0.07}, {"member": "WC (C site)", "r²SCAN": 0.3, "PBEsol": 0.35, "RPBE": 0.32, "optB86b-vdW": 0.35}]}]}